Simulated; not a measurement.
{"title": "A matched pair for the selective deposition of Mo: MoO₂Cl₂, with hexyne as the inhibitor, on oxidised W and on HfO₂", "precursor": "MoO₂Cl₂ [dichlorodioxomolybdenum]", "inhibitor": "hexyne [3-hexyne]", "co-reactant": "H₂ [hydrogen]", "series": ["Selective deposition: MoO₂Cl₂ [dichlorodioxomolybdenum], after hexyne [3-hexyne], on two surfaces. The first is each member in turn, and the second is amorphous HfO₂ with 6.7 OH per nm²", "Selective deposition: MoO₂Cl₂ [dichlorodioxomolybdenum], after each inhibitor, on two surfaces. The first is amorphous WO₃ with 4.1 OH per nm² (a model of tungsten's native oxide), and the second is amorphous HfO₂ with 6.7 OH per nm²"], "method": "Plane-wave PAW DFT, on periodic slabs. Learned potentials quenched any glass and proposed the poses and paths, and r²SCAN+rVV10 refined the lowest, so it gives the structures, bond lengths and charges. The other functionals' energies are single points on those structures, with hybrids only where the slab has a gap. A lower pose or path may exist, and only a few sorts of first reaction were searched. On a layer those were up to three sorts at what is left of the surface, and one attack on the inhibitor.", "known_errors": "Such calculations failed our test of whether they predict a measured selectivity. A kinetic rule, which we fixed beforehand, turned their energies into a call of growth on one surface, on the other, or with no selectivity. It was right for 22 of 50 published cases (44%), where always saying “no selectivity” is right for 25. Of the 25 selective cases it got 6 and had 3 backwards, and it called 9 of the other 25 selective. Where all the functionals agreed it was right for 19 of 38. On 24 further cases it got 11, as does that same guess. This tests the slabs, the energies and that rule together, and says nothing of any one energy's accuracy. The simpler comparisons of rates that are given here weren't tested themselves, and neither they nor the methods' agreement should be read as a forecast of whether or where a film grows. Each surface is one small, ideal patch, which is taken to stay as it is. A rate is that of the most reactive site that was found, however scarce, so a face with few such sites can seem as reactive as one with many. Steps, grain boundaries, dirt, later reactions, the precursor's decomposition in the gas and the growth of nuclei are left out, so a ratio of first steps' rates isn't a film's selectivity. This method's transition states missed our check against measurements: r²SCAN+rVV10 put 18 of 19, mostly of small molecules on silicon and metals, lower against the gas than experiments do, and was off by 0.38 eV on average (76% of their mean size, or 3.7 decades in a rate at 250 °C), and rev-vdW-DF2 by 0.30 eV (59%). A second check judged r²SCAN+rVV10's mean errors by pass marks that we fixed beforehand. Its measurements are mostly of small molecules, and its desorptions mostly of weakly bound ones, near 200 K. The 55 free-energy barriers to desorption from metals were 22% off, mostly too high, which passes, but is no better than guessing one value for all (rev-vdW-DF2 was 30% off, mostly too low, and misses). Without Au and Ag r²SCAN+rVV10's error is 32%, which would miss. The 31 on bare oxides and graphite were 18% off, which passes (rev-vdW-DF2 was 29% off, and misses). The 20 prefactors of desorption were 1.5 decades off, mostly too high, which only just passes, but is no better than guessing one value for all. The 16 free-energy barriers to a first reaction on metals were 26% off, mostly too low, which misses (rev-vdW-DF2 was 26% off, mostly too low, and misses). The 14 free-energy barriers to a layer's decomposition on metals were 51% off, mostly too high, which misses, and is no better than guessing one value for all (rev-vdW-DF2 was 50% off, and misses). The worst was four times too high, in a perfect layer that left its fragments no free site, and 3 more layers gave no value. The 10 chances that a precursor reacts at a collision were 4.2 decades off, too high in 8, which misses, and is no better than guessing one value for all (rev-vdW-DF2 was 4.0 decades off, too high in 8, and misses). About half of those references are our estimates from the dose that saturates a face, whereas the calculation is for its best site. The 12 chances that H₂ or CH₄ reacts at a collision with a metal were 1.6 decades off, too high in 12, which passes (rev-vdW-DF2 was 1.0 decades off, too high in 10, and passes). The 43 full layers' densities were 27% off, which misses. On metals the outcome was right for 42 of 43 molecules that react on heating, and 18 of 27 that leave whole, which misses. Another 5 of its slowest cases hadn't ended. No rate was checked for a precursor of Mo, Ru or Hf, on a native oxide, or for any precursor on a layer.", "definitions": "Energies are electronic ones, in eV, with no zero-point term. A binding energy, a top and a reaction energy count from the surface and the molecule apart, and are negative where they lie lower. A reaction's top is its highest saddle, or what stands in for one, and its products may lie higher still. Its barrier is that top above the whole molecule's bound state, as it's given. No barrier was searched between that state and the gas or a path's start, so the desorption barrier is taken as the binding's size. A reaction's values are those of the site where its path was followed, and its product may lie lower at another. A table of the fastest reaction's rates takes each method's own fastest at each temperature. But on a layer each reaction's way in from the gas was followed too, and gives the top where it's the harder step. A layer's loss counts from the intact layer, with any co-reactant apart. It's that of one of the better-held molecules, so a weaker one may go sooner, and the last ones later. A method that has no value for it is given r²SCAN+rVV10's in the fates. Those and the uptakes are a freshly dosed layer's, before any co-reactant. A star marks what is bound to the surface, and ·H a molecule or ligand that has taken up a hydrogen.", "rates": {"about": "Rates are by transition-state theory, from each named method's energies on r²SCAN+rVV10's structures, with a value for each temperature. The spread is the range of the methods' logarithms. rev-vdW-DF2 and optB88-vdW are close kin, so their agreement shows little. Gases are ideal, with their translation, rigid rotation, symmetry number and spin. Calculated vibrations are r²SCAN+rVV10's harmonic ones, of the whole molecule and of the surface's light atoms that it engages. A small imaginary one counts as real, and any under 50 cm⁻¹ is raised to that. Vibrations from the clean face are r²SCAN+rVV10's harmonic ones for the same sort of state without the inhibitor, so they leave out any entropy that crowding takes. Estimated vibrations come from a rule of ours, which turns a gas's rigid motions into soft vibrations and is fitted to calculated ones, so their prefactors are only typical ones. On 919 calculated states, most of them outside that fit, it misses the free energy's thermal part by 12% on average (about 13-fold in a rate at 280 °C), and by far more with bulky ligands, so it's shifted to match a like calculated state where there is one. Every site is taken to cover 0.2 nm², to match the calculated one, to ignore its neighbours and to trap each molecule that strikes it while it's empty. Desorption follows from that by detailed balance. “At once” marks a constant over kT/h, about 10¹³ s⁻¹, where this theory fails and no spread is given. A reaction's rate is how fast an unreacted site is converted for good, if that were its only reaction. A product can fall back until its by-product leaves, or until a further step uses it up, which is assumed to take a second. Only the time that a site spends unreacted is counted, so a rate can exceed that step's. A layer's group that leaves as a molecule counts as lost only once it's in the gas. The rate includes the wait for a molecule, so it can't exceed the collisions, and methods that all reach that limit may still differ on the barrier. Tunnelling, other conformers and a weakly bound molecule's free gliding are left out, so the spread isn't the whole error. These are single steps on an ideal face, and not rates of growth.", "celsius": [250, 400, 550], "pressures_Pa": {"precursor": 10, "inhibitor": 100, "co-reactant": 100}}, "surfaces": {"oxidised W": {"is": "amorphous WO₃ with 4.1 OH per nm² (a model of tungsten's native oxide)", "note": "This is one patch of 1.5 nm² of one glass, whose sites differ from each other and from other patches'. All of its W is W(VI), where a real native oxide has lower oxides and the metal beneath it, which can take or give electrons.", "slab's_band_edges_from_the_vacuum_eV": {"r²SCAN+rVV10": {"highest_filled": -8.19, "lowest_empty": -5.36}, "HSE06-D3(BJ)": {"highest_filled": -8.97, "lowest_empty": -5.14}}}, "HfO₂": {"is": "amorphous HfO₂ with 6.7 OH per nm²", "note": "This is one patch of 1.2 nm² of one glass, whose sites differ from each other and from other patches'.", "slab's_band_edges_from_the_vacuum_eV": {"r²SCAN+rVV10": {"highest_filled": -5.69, "lowest_empty": -1.4}, "HSE06-D3(BJ)": {"highest_filled": -6.39, "lowest_empty": -1.07}}}}, "precursor_on_the_clean_surfaces": {"oxidised W": {"cell": "1.46 nm², 105 atoms before the gas, 1×1 k-points and 540 eV", "doubts": ["Some of these results are doubtful; see the notes after them."], "whole_molecule": {"held_by": "1 bond between its Mo and the face's O and 2 hydrogen bonds between its Cl and the face's H", "shortest_distances_Å": {"its Mo to the face's O": 2.43, "its Cl to the face's H": 2.55}, "bader_charge_of_the_bound_molecule_e": 0.0, "binding_energy_eV": {"r²SCAN+rVV10": -0.76, "rev-vdW-DF2": -0.54, "optB88-vdW": -0.76, "HSE06-D3(BJ)": -0.87, "ωB97M-V": -0.83, "spread": "0.33 eV (43%)"}, "vibrations": "calculated", "desorption": {"log10_prefactor_per_second_at_400_C": 16.7, "log10_rate_constant_per_second": {"r²SCAN+rVV10": [10.7, 12.1, 12.9], "rev-vdW-DF2": [12.8, "at once", "at once"], "optB88-vdW": [10.7, 12.1, 12.9], "HSE06-D3(BJ)": [9.6, 11.2, 12.2], "ωB97M-V": [10.0, 11.6, 12.5], "spread": [3.2, null, null]}}}, "fastest_reaction_by_r²SCAN+rVV10_at_400_C": {"equation": "O–H* + MoO₂Cl₂ → O–MoO₂Cl* + HCl", "doubts": ["Some of these results are doubtful; see the notes after them."], "sort": "exchange of its Cl with the face's O–H", "lengths_at_its_top_Å": {"O–H, parting": 1.25, "O–H, forming": 1.17, "O–Mo, forming": 2.28}, "reaction_energy_with_the_by_product_in_the_gas_eV": {"r²SCAN+rVV10": 0.01, "rev-vdW-DF2": 0.1, "optB88-vdW": -0.04, "HSE06-D3(BJ)": -0.15, "ωB97M-V": -0.04, "spread": "0.25 eV"}, "the_same_with_the_product_settled_to_a_lower_form_which_the_rates_do_not_use_eV": {"r²SCAN+rVV10": -0.16, "rev-vdW-DF2": -0.02, "optB88-vdW": -0.15, "HSE06-D3(BJ)": -0.28, "ωB97M-V": -0.26, "spread": "0.26 eV (162%)"}, "desorption_barrier_of_the_by_product_eV": {"r²SCAN+rVV10": 0.44, "rev-vdW-DF2": 0.37, "optB88-vdW": 0.43, "HSE06-D3(BJ)": 0.39, "ωB97M-V": 0.36, "spread": "0.08 eV (18%)"}, "vibrations": "calculated", "log10_prefactor_per_second_at_400_C": 12.0, "notes_on_the_results": {"doubts": ["Its top is that of an earlier step, on the one way that DFT traced back from its path's start, and another way might be lower."]}}, "other_reactions": [{"equation": "O–H* + MoO₂Cl₂ → O–MoOCl₂(OH)*", "r²SCAN+rVV10": {"reaction_energy_eV": -0.85}, "notes_on_the_results": {"doubts": ["At 400 °C its product mostly falls back."]}}, {"equation": "MoO₂Cl₂ → MoO₂Cl* + Cl*", "doubts": ["Some of these results are doubtful; see the notes after them."], "r²SCAN+rVV10": {"reaction_energy_eV": -0.58}, "notes_on_the_results": {"doubts": ["At 400 °C its product mostly falls back.", "Its saddle is very loose, or another motion's."]}}], "notes_on_the_results": {"doubts": ["D3's coefficients for W switch near these structures, by a step of about 0.13 eV for each such atom, so HSE06-D3(BJ)'s values are less sure."]}}, "HfO₂": {"cell": "1.19 nm², 105 atoms before the gas, 1×1 k-points and 540 eV", "doubts": ["Some of these results are doubtful; see the notes after them."], "whole_molecule": {"held_by": "2 bonds between its Mo and the face's O, 1 bond between its O and the face's Hf, 1 hydrogen bond between its Cl and the face's H and 1 hydrogen bond between its O and the face's H", "shortest_distances_Å": {"its Mo to the face's O": 2.07, "its O to the face's Hf": 2.21, "its Cl to the face's H": 2.14}, "its_most_stretched_bond": "Mo–Cl, by 9%", "bader_charge_of_the_bound_molecule_e": -0.22, "binding_energy_eV": {"r²SCAN+rVV10": -1.92, "rev-vdW-DF2": -1.5, "optB88-vdW": -1.7, "HSE06-D3(BJ)": -1.88, "ωB97M-V": -1.86, "spread": "0.42 eV (22%)"}, "vibrations": "calculated", "desorption": {"log10_prefactor_per_second_at_400_C": 18.1, "log10_rate_constant_per_second": {"r²SCAN+rVV10": [0.8, 4.7, 7.1], "rev-vdW-DF2": [4.8, 7.8, 9.7], "optB88-vdW": [3.0, 6.4, 8.5], "HSE06-D3(BJ)": [1.3, 5.0, 7.4], "ωB97M-V": [1.4, 5.1, 7.5], "spread": [4.0, 3.1, 2.6]}}}, "fastest_reaction_by_r²SCAN+rVV10_at_400_C": {"equation": "O–H* + MoO₂Cl₂ → O–MoO₂Cl* + HCl", "doubts": ["Some of these results are doubtful; see the notes after them."], "sort": "exchange of its Cl with the face's O–H", "lengths_at_its_top_Å": {"O–H, parting": 1.37, "H–Cl, forming": 1.44, "Mo–O, forming": 1.89}, "reaction_energy_with_the_by_product_in_the_gas_eV": {"r²SCAN+rVV10": -1.02, "rev-vdW-DF2": -0.77, "optB88-vdW": -0.89, "HSE06-D3(BJ)": -1.1, "ωB97M-V": -1.01, "spread": "0.33 eV (32%)"}, "the_same_with_the_product_settled_to_a_lower_form_which_the_rates_do_not_use_eV": {"r²SCAN+rVV10": -1.22, "rev-vdW-DF2": -0.93, "optB88-vdW": -1.05, "HSE06-D3(BJ)": -1.31, "ωB97M-V": -1.21, "spread": "0.38 eV (31%)"}, "desorption_barrier_of_the_by_product_eV": {"r²SCAN+rVV10": 0.36, "rev-vdW-DF2": 0.33, "optB88-vdW": 0.36, "HSE06-D3(BJ)": 0.38, "ωB97M-V": 0.28, "spread": "0.10 eV (28%)"}, "vibrations": "calculated", "log10_prefactor_per_second_at_400_C": 12.4, "notes_on_the_results": {"doubts": ["An approximate top stands in for its transition state, so its rate is rough.", "Its top is a saddle that a separate search of ours found, and wasn't converged again here."]}}, "other_reactions": [{"equation": "MoO₂Cl₂ → MoO₂Cl* + Cl*", "doubts": ["Some of these results are doubtful; see the notes after them."], "r²SCAN+rVV10": {"reaction_energy_eV": -1.87}, "notes_on_the_results": {"doubts": ["At 400 °C its product mostly falls back.", "One of its bonds parts where no saddle was located, so its saddle is that of another stage.", "Its saddle is very loose, or another motion's."]}}, {"equation": "O–H* + MoO₂Cl₂ → O–MoOCl₂(OH)*", "doubts": ["Some of these results are doubtful; see the notes after them."], "r²SCAN+rVV10": {"reaction_energy_eV": -1.96}, "notes_on_the_results": {"doubts": ["At 400 °C its product mostly falls back.", "Its reaction energy is that of a lower form of the product, to which no way was calculated."]}}], "notes_on_the_results": {"doubts": ["D3's coefficients for Mo switch near these structures, by a step of about 0.09 eV for each such atom, so HSE06-D3(BJ)'s values are less sure."]}}}, "inhibitor_on_the_clean_surfaces": {"oxidised W": {"cell": "1.46 nm², 105 atoms before the gas, 1×1 k-points and 540 eV", "doubts": ["Some of these results are doubtful; see the notes after them."], "whole_molecule": {"held_by": "no bond or hydrogen bond, going by distances", "shortest_distances_Å": {"its C to the face's H": 2.06}, "bader_charge_of_the_bound_molecule_e": 0.1, "binding_energy_eV": {"r²SCAN+rVV10": -0.91, "rev-vdW-DF2": -0.83, "optB88-vdW": -1.04, "HSE06-D3(BJ)": -0.84, "ωB97M-V": -0.9, "spread": "0.21 eV (23%)"}, "vibrations": "calculated", "desorption": {"log10_prefactor_per_second_at_400_C": 16.7, "log10_rate_constant_per_second": {"r²SCAN+rVV10": [9.3, 11.0, 12.0], "rev-vdW-DF2": [10.0, 11.5, 12.5], "optB88-vdW": [8.0, 10.0, 11.2], "HSE06-D3(BJ)": [10.0, 11.5, 12.4], "ωB97M-V": [9.4, 11.0, 12.0], "spread": [2.0, 1.5, 1.3]}}}, "fastest_reaction_by_r²SCAN+rVV10_at_400_C": {"equation": "O–H* + hexyne → O–(hexyne·H)*", "doubts": ["Some of these results are doubtful; see the notes after them."], "sort": "addition of the face's O–H across its C≡C bond", "lengths_at_its_top_Å": {"O–H, parting": 1.81, "H–C, forming": 1.15, "C–O, forming": 2.92}, "bader_charge_of_the_gas's_atoms_at_its_end_e": 0.74, "reaction_energy_eV": {"r²SCAN+rVV10": -1.81, "rev-vdW-DF2": -1.7, "optB88-vdW": -1.86, "HSE06-D3(BJ)": -1.91, "spread": "0.21 eV (12%)"}, "vibrations": "calculated", "log10_prefactor_per_second_at_400_C": 12.2, "notes_on_the_results": {"doubts": ["By r²SCAN+rVV10 at 400 °C its product mostly falls back, so its rate rests on the assumed further step, and would be higher if that is quicker.", "Its reaction energy is that of a lower form of the product, to which no way was calculated."]}}, "other_reactions": [{"equation": "hexyne → C₆H₉* + H*, by C–H scission", "doubts": ["Some of these results are doubtful; see the notes after them."], "r²SCAN+rVV10": {"reaction_energy_eV": 0.55}, "notes_on_the_results": {"doubts": ["At 400 °C its product mostly falls back.", "The total spin changes on its way, and that crossing wasn't calculated.", "A path with a saddle 0.18 eV lower was passed over, for its poorer product or its other stages."]}}], "notes_on_the_results": {"doubts": ["D3's coefficients for W switch near these structures, by a step of about 0.13 eV for each such atom, so HSE06-D3(BJ)'s values are less sure."]}}, "HfO₂": {"cell": "1.19 nm², 105 atoms before the gas, 1×1 k-points and 540 eV", "whole_molecule": {"held_by": "no bond or hydrogen bond, going by distances", "shortest_distances_Å": {"its C to the face's Hf": 2.91}, "bader_charge_of_the_bound_molecule_e": 0.02, "binding_energy_eV": {"r²SCAN+rVV10": -0.95, "rev-vdW-DF2": -0.77, "optB88-vdW": -1.01, "HSE06-D3(BJ)": -1.05, "ωB97M-V": -1.04, "spread": "0.28 eV (29%)"}, "vibrations": "calculated", "desorption": {"log10_prefactor_per_second_at_400_C": 16.7, "log10_rate_constant_per_second": {"r²SCAN+rVV10": [8.8, 10.6, 11.7], "rev-vdW-DF2": [10.6, 12.0, 12.8], "optB88-vdW": [8.3, 10.2, 11.3], "HSE06-D3(BJ)": [7.9, 9.9, 11.1], "ωB97M-V": [8.0, 10.0, 11.2], "spread": [2.7, 2.1, 1.7]}}}, "fastest_reaction_by_r²SCAN+rVV10_at_400_C": {"equation": "O–H* + hexyne → O–(hexyne·H)*", "doubts": ["Some of these results are doubtful; see the notes after them."], "sort": "addition of the face's O–H across its C≡C bond", "lengths_at_its_top_Å": {"O–H, parting": 0.99, "O–H, forming": 1.73, "O–C, forming": 2.08}, "bader_charge_of_the_gas's_atoms_at_its_end_e": 0.55, "reaction_energy_eV": {"r²SCAN+rVV10": -1.93, "rev-vdW-DF2": -1.78, "optB88-vdW": -1.92, "HSE06-D3(BJ)": -2.05, "ωB97M-V": -1.83, "spread": "0.27 eV (14%)"}, "vibrations": "calculated", "log10_prefactor_per_second_at_400_C": 10.8, "notes_on_the_results": {"doubts": ["Its top is that of an earlier step, on the one way that DFT traced back from its path's start, and another way might be lower."]}}}}, "inhibitor_layers": {"oxidised W": {"form": "a layer of C₆H₁₁ from hexyne, held by C–O bonds, in place of some of the face's H (hexyne + H* → C₆H₁₁*)", "doubts": ["Some of these results are doubtful; see the notes after them."], "bonds_to_the_face": {"C–O": {"for_each_molecule": 1.0, "mean_Å": 1.37}}, "share_of_the_face_hidden_from_above": 0.85, "widest_opening_from_above_Å": 2.6, "face's_protons_left_in_the_cell": {"O–H": 2}, "energy_of_adding_the_first_eV": {"r²SCAN+rVV10": -1.87, "rev-vdW-DF2": -1.75, "optB88-vdW": -1.94, "HSE06-D3(BJ)": -1.93, "spread": "0.19 eV (10%)"}, "loss_by_heat": {"equation": "C₆H₁₁O* + H* → C₆H₁₂O", "doubts": ["The C₆H₁₂O that leaves is the enol. The ketone wasn't searched, and may leave sooner.", "Some of these results are doubtful; see the notes after them."], "reaction_energy_with_the_by_product_in_the_gas_eV": {"r²SCAN+rVV10": 2.13, "rev-vdW-DF2": 1.84, "optB88-vdW": 2.2, "HSE06-D3(BJ)": 1.71, "spread": "0.49 eV (23%)"}, "vibrations": "calculated", "log10_rate_per_molecule_per_second": {"r²SCAN+rVV10": [-4.2, -0.5, 1.9], "rev-vdW-DF2": [-3.0, 0.4], "optB88-vdW": [-3.2, 0.3, 2.6], "HSE06-D3(BJ)": [-4.9, -1.0, 1.5]}, "notes_on_the_results": {"doubts": ["D3's coefficients for W switch near these structures, by a step of about 0.13 eV for each such atom, so HSE06-D3(BJ)'s values are less sure.", "The step C₆H₁₁O* + H* → C₆H₁₂O uses up a cell's 2 remaining acidic H, so by itself it can take at most 2 of its 4 molecules, and only thins the layer.", "The layer is crowded, in that its weakest molecule gains 0.4 eV less than a lone one in r²SCAN+rVV10. Any one molecule's loss can relieve that, so a fast loss may only thin the layer."]}}, "loss_by_H₂": {"equation": "C₆H₁₁O* + H₂ → C₆H₁₂O + H*", "doubts": ["The C₆H₁₂O that leaves is the enol. The ketone wasn't searched, and may leave sooner.", "Some of these results are doubtful; see the notes after them."], "reaction_energy_with_the_by_product_in_the_gas_eV": {"r²SCAN+rVV10": 1.61, "rev-vdW-DF2": 1.51, "optB88-vdW": 1.84, "HSE06-D3(BJ)": 1.43, "spread": "0.41 eV (25%)"}, "vibrations": "calculated", "log10_rate_per_molecule_per_second": {"r²SCAN+rVV10": [-18.6, -13.7, -10.5], "rev-vdW-DF2": [-18.3, -13.4, -10.3], "optB88-vdW": [-18.8, -13.8, -10.6], "HSE06-D3(BJ)": [-18.2, -13.3, -10.2], "spread": [0.6, 0.5, 0.4]}, "notes_on_the_results": {"doubts": ["D3's coefficients for W switch near these structures, by a step of about 0.13 eV for each such atom, so HSE06-D3(BJ)'s values are less sure.", "The layer is crowded, in that its weakest molecule gains 0.4 eV less than a lone one in r²SCAN+rVV10. Any one molecule's loss can relieve that, so a fast loss may only thin the layer."]}}, "notes_on_the_results": {"doubts": ["D3's coefficients for W switch near these structures, by a step of about 0.13 eV for each such atom, so HSE06-D3(BJ)'s values are less sure."]}}, "HfO₂": {"no_layer": "No layer was built, since by r²SCAN+rVV10 the whole molecule leaves within a second even at 100 °C, and no reaction that was found would leave a lasting product within an hour at 1 kPa and up to 400 °C."}}, "precursor_on_a_full_layer": {"oxidised W": {"note": "These take the layer as given, though r²SCAN+rVV10 doesn't show it to stay at 400 or 550 °C.", "cell": "1.46 nm², with 169 atoms in the slab and its layer, 1×1 k-points and a cutoff of 540 eV", "doubts": ["Some of these results are doubtful; see the notes after them."], "not_searched": ["The clean face's reaction MoO₂Cl₂ → MoO₂Cl* + Cl* wasn't searched here.", "The clean face's reaction O–H* + MoO₂Cl₂ → O–MoOCl₂(OH)* wasn't searched here."], "whole_molecule": {"held_by": "no bond or hydrogen bond, going by distances", "shortest_distances_Å": {"its O to an inhibitor's H": 2.42}, "height_of_its_Mo_above_the_undisturbed_layer's_highest_heavy_atom_Å": -0.2, "bader_charge_of_the_bound_molecule_e": -0.01, "binding_energy_eV": {"r²SCAN+rVV10": -0.51, "rev-vdW-DF2": -0.44, "optB88-vdW": -0.66, "HSE06-D3(BJ)": -0.65, "spread": "0.22 eV (43%)"}, "vibrations": "estimated", "desorption": {"log10_rate_constant_per_second": {"r²SCAN+rVV10": [12.9, "at once", "at once"], "rev-vdW-DF2": ["at once", "at once", "at once"], "optB88-vdW": [11.4, 12.5, 13.2], "HSE06-D3(BJ)": [11.5, 12.6, "at once"]}}}, "notes_on_the_results": {"doubts": ["D3's coefficients for W switch near these structures, by a step of about 0.13 eV for each such atom, so HSE06-D3(BJ)'s values are less sure."]}}}, "precursor_on_a_layer_with_one_molecule_missing": {"oxidised W": {"note": "These take the layer as given, though r²SCAN+rVV10 doesn't show it to stay at 400 or 550 °C.", "cell": "1.46 nm², with 153 atoms in the slab and its layer, 1×1 k-points and a cutoff of 540 eV", "doubts": ["Some of these results are doubtful; see the notes after them."], "not_searched": ["The clean face's reaction MoO₂Cl₂ → MoO₂Cl* + Cl* wasn't searched here.", "The clean face's reaction O–H* + MoO₂Cl₂ → O–MoOCl₂(OH)* wasn't searched here."], "whole_molecule": {"held_by": "no bond or hydrogen bond, going by distances", "shortest_distances_Å": {"its O to the face's W": 3.22}, "height_of_its_Mo_above_the_undisturbed_layer's_highest_heavy_atom_Å": -2.2, "bader_charge_of_the_bound_molecule_e": -0.01, "binding_energy_eV": {"r²SCAN+rVV10": -0.64, "rev-vdW-DF2": -0.45, "optB88-vdW": -0.72, "HSE06-D3(BJ)": -0.76, "spread": "0.31 eV (48%)"}, "vibrations": "estimated", "desorption": {"log10_prefactor_per_second_at_400_C": 16.4, "log10_rate_constant_per_second": {"r²SCAN+rVV10": [11.6, 12.7, "at once"], "rev-vdW-DF2": ["at once", "at once", "at once"], "optB88-vdW": [10.9, 12.2, 12.9], "HSE06-D3(BJ)": [10.5, 11.8, 12.7]}}}, "fastest_reaction_by_r²SCAN+rVV10_at_400_C": {"equation": "O–H* + MoO₂Cl₂ → O–MoO₂Cl* + HCl", "doubts": ["Some of these results are doubtful; see the notes after them."], "sort": "exchange of its Cl with the face's O–H", "lengths_at_its_top_Å": {"O–H, parting": 1.29, "H–Cl, forming": 1.46, "Mo–O, forming": 1.94}, "reaction_energy_with_the_by_product_in_the_gas_eV": {"r²SCAN+rVV10": 0.17, "rev-vdW-DF2": 0.32, "optB88-vdW": 0.12, "HSE06-D3(BJ)": -0.02, "spread": "0.34 eV (200%)"}, "desorption_barrier_of_the_by_product_eV": {"r²SCAN+rVV10": 0.36, "rev-vdW-DF2": 0.3, "optB88-vdW": 0.39, "HSE06-D3(BJ)": 0.33, "spread": "0.09 eV (25%)"}, "vibrations": "calculated and from the clean face and estimated", "log10_prefactor_per_second_at_400_C": 12.0, "notes_on_the_results": {"doubts": ["Its other top is the higher in free energy by HSE06-D3(BJ), whose rate counts from that one."]}}, "other_reactions": [{"equation": "O–[C₆H₁₁]* + MoO₂Cl₂ → O–MoOCl₂(O[C₆H₁₁])*, where the inhibitor's group is in square brackets", "r²SCAN+rVV10": {"reaction_energy_eV": -0.39}, "notes_on_the_results": {"doubts": ["At 400 °C its product mostly falls back."]}}], "notes_on_the_results": {"doubts": ["D3's coefficients for W switch near these structures, by a step of about 0.13 eV for each such atom, so HSE06-D3(BJ)'s values are less sure."]}}}, "comparison": {"about": "These are calculated steps on ideal slabs, and no forecast of whether or where a film grows, even where the methods agree. A rule that we built on such steps called 22 of 50 published cases of selective deposition rightly (44%), where always saying “no selectivity” gets 25. What follows comes from the same states as the rates above. The precursor's uptake is how often an empty site gains it for at least a second. Where the bound molecule stays that long, every collision is assumed to count, less any that a calculated saddle before that state turns back. Otherwise it's the collisions times the chance of its likeliest reaction that leaves its central atom there. It has a range where a product can fall back or carry that atom off, or where the whole molecule, if it ignored its neighbours, would fill most sites but leaves within a second, as the further step that uses that state up takes a second or no time. Where r²SCAN+rVV10 has a by-product leave within that second, its calculated exit is the further step, and gives no range. By our own criterion the inhibitor stays where a lone molecule takes the layer's form within 100 s at 100 Pa, and then can't return to the gas within a second. A form that loses an H to a metal, or an acidic one to a bare metallic nitride's N or a metal's adsorbed O (whose hop to the metal is assumed), stays instead unless it's over 0.2 eV uphill in free energy, with that H adsorbed or gone as H₂ at 0.1 Pa, and always where we lack the H's energy. The layer is then taken to be complete, unless heat removes one of its molecules, or takes one over the top of a scission on a metal (other than a β hydrogen's), within a second, which may only thin it, and the precursor then has no rate. Nor has it where a form that wouldn't last crosses such a top, or loses one of two fragments other than H, sooner than it returns to the gas. Otherwise, where no form stays the surface is taken to be clean, though a few molecules may still break there, and where only another form does, whose layer wasn't calculated, the precursor has no rate. A layer is full by our own cut-off on what a further molecule gains, and a missing molecule's site is as it was before the inhibitor came. Further bonds, cross-links and reactions of a molecule's leftover ligands are left out, and only a few sorts of loss were searched. A form that has given off a by-product is assumed not to return, though on a hydroxylated oxide it might, by taking a neighbouring OH's proton.", "the_inhibitor's_fate": {"oxidised W": {"r²SCAN+rVV10": ["stays", "doesn't stay but may change the face", "doesn't stay but may change the face"], "rev-vdW-DF2": ["stays but may not fill its layer", "doesn't stay but may change the face", "doesn't stay but may change the face"], "optB88-vdW": ["stays", "doesn't stay but may change the face", "doesn't stay but may change the face"], "HSE06-D3(BJ)": ["stays", "stays but may not fill its layer", "doesn't stay but may change the face"]}, "HfO₂": {"r²SCAN+rVV10": ["reacts too slowly to stay", "reacts too slowly to stay", "reacts too slowly to stay"], "rev-vdW-DF2": ["reacts too slowly to stay", "reacts too slowly to stay", "reacts too slowly to stay"], "optB88-vdW": ["reacts too slowly to stay", "reacts too slowly to stay", "reacts too slowly to stay"], "HSE06-D3(BJ)": ["reacts too slowly to stay", "reacts too slowly to stay", "reacts too slowly to stay"], "ωB97M-V": ["reacts too slowly to stay", "reacts too slowly to stay", "reacts too slowly to stay"]}}, "log10_of_the_precursor's_uptake_on_oxidised W_over_that_on_HfO₂": {"without the inhibitor": {"r²SCAN+rVV10": ["-2.3 to -0.5", "-2.8 to -1.4", "-3.1 to -1.9"], "rev-vdW-DF2": ["-4.0 to -1.7", "-4.2 to -2.3", "-4.1 to -2.6"], "optB88-vdW": ["-2.4 to -0.6", "-2.9 to -1.4", "-3.2 to -1.9"], "HSE06-D3(BJ)": ["-1.9 to -0.1", "-2.6 to -0.7", "-2.9 to -1.3"], "ωB97M-V": ["-3.1 to -1.9", -3.4, -3.6], "spread": [2.1, 2.7, 2.3]}}, "at_400_C": {"the inhibitor": "By r²SCAN+rVV10, on oxidised W the inhibitor doesn't stay but may change the face, and on HfO₂ it reacts too slowly to stay. By HSE06-D3(BJ), on oxidised W it stays but may not fill its layer.", "without the inhibitor": "By r²SCAN+rVV10, on oxidised W the precursor is taken up by reacting (O–H* + MoO₂Cl₂ → O–MoO₂Cl* + HCl), at about 10^1 s⁻¹, or at about 10^3 s⁻¹ if the product of another path (O–H* + MoO₂Cl₂ → O–MoOCl₂(OH)*), which can fall back, is used up at once. On oxidised W that reaction may have an easier way than the one that is given, so the rate may be too low. On HfO₂ the precursor is taken up by reacting (O–H* + MoO₂Cl₂ → O–MoO₂Cl* + HCl), at very roughly 10^4 s⁻¹. On HfO₂ the top is approximate, so the rate is rough. Its calculated uptake is at least tenfold faster on HfO₂ by r²SCAN+rVV10, rev-vdW-DF2, optB88-vdW and ωB97M-V, but left undecided between the two by HSE06-D3(BJ). It's over 1 s⁻¹ on both by r²SCAN+rVV10, optB88-vdW, HSE06-D3(BJ) and ωB97M-V."}}}